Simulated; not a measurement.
{"stack": "HfO₂ on GaN(0001)", "model": "The clean cell has 263 atoms and is 11.5 × 11.5 Å in the plane. It repeats 13 Å of GaN and 10 Å of amorphous HfO₂, with no vacuum. The cell is a periodic stack of 13 Å of GaN(0001), at its own r²SCAN lattice in the plane, and 10 Å of amorphous HfO₂, of about 9.7 g/cm³. The channel's two faces have 14 Ga–O, 12 N–Hf, 3 N–H and 1 Ga–H bonds. The film has just enough oxygen to close every shell. The learned potentials NEP89 and PET-MAD melted the film and cooled it over about 110 ps, with restraints that kept the faces' chosen bonds, the layers and a small dipole, and kept it from crystallising. It was chosen from several such quenches for a clean gap and a weak field in the channel, in r²SCAN. r²SCAN made and undid 12 defects in it, to let it settle, and relaxed its atoms and its period. A real interface has many local structures, and this is only one model.", "method": "Plane-wave PAW DFT, with waves that fade out about a cutoff of 510 eV and end at 561, the one k-point (¼, ¼, ¼) and 0.01 eV of Gaussian smearing. The meta-GGA r²SCAN and the screened hybrid HSE06 each relaxed all the atoms, at a fixed lattice. A layer's band edges are calculated apart, in the same functional on a k-mesh, and lined up by the potential at its inner atoms. They are the bulk material's, and lack a thin layer's confinement, though a monolayer's are those of the lone sheet. A crystal's have r²SCAN's shift from spin–orbit coupling, which nothing else has, and a glass's lie in the tails of its bands. The edges of GaN are its own crystal's, unstrained, over the whole zone and with r²SCAN's shift from spin–orbit coupling. The edges of amorphous HfO₂ are the mean highest filled and lowest empty levels of 6 bulk cells of about 110 atoms. They lie in its bands' tails, lack spin–orbit coupling, and in HSE06 scatter by 0.10 and 0.05 eV. Learned potentials quenched those cells, which were picked from more for a low energy and a wide gap, and DFT relaxed them.", "known_errors": "Against 36 measured valence offsets at insulators, HSE06 was 0.73 eV off on average (36% of their size), mostly too low. That missed our marks, but beat predicting no change between like cases. Against 21 measured barriers for electrons, counted from either edge of the channel, HSE06 was 0.62 eV off on average (19% of their size). That missed our marks, but beat predicting no change between like cases. Laboratories differ by over 1 eV on several of these pairs, and many samples have an interlayer that these stacks lack. This stack's HSE06 barrier for holes from GaN into amorphous HfO₂, at its (0001) face, is 0.45 eV (75%) over the median of 5 laboratories' measurements, which span 1.1 eV. This stack's HSE06 barrier for holes from GaN into amorphous HfO₂, at its (000-1) face, is 0.71 eV (51%) under one laboratory's measurement. So small an interface with a glass has a dipole of its own: over the unstrained models of SiO₂ on Si(001), HSE06's barrier for holes runs from 3.4 to 4.1 eV, a range of 18%. G₀W₀'s edges aren't shown to be better than the hybrids'. It has no vertex terms or vibrations, its gap of Si is 1.41 eV, or 26% over the 1.12 measured at room temperature, and a start from r²SCAN made seven crystals' gaps 6 to 15% narrower.", "band_offsets": [{"at": "interface 1, the Ga face, (0001), of GaN under HfO₂", "from": "GaN", "into": "amorphous HfO₂", "barrier for holes, eV": {"HSE06": 1.05, "HISS": 1.23, "TASK": 0.92, "r²SCAN": 0.83}, "barrier for electrons, eV": {"HSE06": 1.3, "HISS": 1.07, "TASK": 1.29, "r²SCAN": 1.25}}, {"at": "interface 2, the N face, (000-1), of GaN under HfO₂", "from": "GaN", "into": "amorphous HfO₂", "barrier for holes, eV": {"HSE06": 0.69, "HISS": 0.84, "TASK": 0.56, "r²SCAN": 0.5}, "barrier for electrons, eV": {"HSE06": 1.65, "HISS": 1.46, "TASK": 1.65, "r²SCAN": 1.58}}], "layers": [{"material": "GaN", "heights_angstrom": [-0.8, 12.1], "bulk_gap_eV": {"HSE06": 3.21, "HISS": 4.06, "TASK": 3.11, "r²SCAN": 2.36}, "the edges' shifts by G₀W₀ from HSE06, in the bulk crystal, eV": {"valence": -0.8, "conduction": -0.1}, "HSE06's slope of an electron's energy along z, eV/nm, by a fit that is drawn towards zero where the sites scatter": -0.12}, {"material": "amorphous HfO₂", "heights_angstrom": [12.1, 22.6], "bulk_gap_eV": {"HSE06": 5.55, "HISS": 6.36, "TASK": 5.32, "r²SCAN": 4.44}, "HSE06's slope of an electron's energy along z, eV/nm, by a fit that is drawn towards zero where the sites scatter": 0.48}], "this_cell's_own_gap_at_its_k_point_eV": {"HSE06": 4.17, "HISS": 4.94, "TASK": 4.06, "r²SCAN": 3.29}, "structure_in_HSE06": {"lattice_angstrom": [[11.479, 0.0, 0.0], [-0.441, 11.47, 0.0], [0.363, -0.114, 23.365]], "symbols": ["N", "N", "N", "N", "N", "N", "N", "N", "N", "N", "N", "N", "N", "N", "N", "Ga", "Ga", "Ga", "Ga", "Ga", "Ga", "Ga", "Ga", "Ga", "Ga", "Ga", "Ga", "Ga", "Ga", "Ga", "N", "N", "N", "N", "N", "N", "N", "N", "N", "N", "N", "N", "N", "N", "N", "Ga", "Ga", "Ga", "Ga", "Ga", "Ga", "Ga", "Ga", "Ga", "Ga", "Ga", "Ga", "Ga", "Ga", "Ga", "N", "N", "N", "N", "N", "N", "N", "N", "N", "N", "N", "N", "N", "N", "N", "Ga", "Ga", "Ga", "Ga", "Ga", "Ga", "Ga", "Ga", "Ga", "Ga", "Ga", "Ga", "Ga", "Ga", "Ga", "N", "N", "N", "N", "N", "N", "N", "N", "N", "N", "N", "N", "N", "N", "N", "Ga", "Ga", "Ga", "Ga", "Ga", "Ga", "Ga", "Ga", "Ga", "Ga", "Ga", "Ga", "Ga", "Ga", "Ga", "N", "N", "N", "N", "N", "N", "N", "N", "N", "N", "N", "N", "N", "N", "N", "Ga", "Ga", "Ga", "Ga", "Ga", "Ga", "Ga", "Ga", "Ga", "Ga", "Ga", "Ga", "Ga", "Ga", "Ga", "O", "O", "O", "O", "O", "O", "O", "O", "O", "O", "O", "O", "O", "O", "H", "H", "H", "H", "O", "Hf", "O", "Hf", "O", "Hf", "O", "O", "Hf", "Hf", "O", "O", "Hf", "O", "O", "Hf", "Hf", "O", "Hf", "Hf", "O", "O", "O", "Hf", "O", "Hf", "O", "Hf", "O", "O", "O", "O", "Hf", "O", "O", "Hf", "O", "O", "O", "O", "O", "O", "O", "Hf", "Hf", "Hf", "Hf", "O", "O", "O", "O", "O", "Hf", "Hf", "Hf", "Hf", "O", "Hf", "Hf", "Hf", "O", "Hf", "O", "O", "O", "O", "O", "Hf", "O", "Hf", "O", "O", "O", "O", "O", "O", "Hf", "O", "O", "O", "O", "Hf", "O", "Hf", "O", "O", "Hf", "O", "O", "O", "O", "Hf", "Hf", "O", "Hf"], "positions_angstrom": [[0.57, 1.59, 0.19], [3.67, 0.98, 0.37], [2.57, 3.98, 0.12], [1.84, 7.02, 0.15], [0.99, 10.25, 0.12], [6.72, 0.42, 0.09], [5.78, 3.38, 0.09], [4.89, 6.39, 0.12], [4.17, 9.35, 0.22], [8.95, 2.6, 0.09], [8.01, 5.64, 0.28], [7.0, 8.64, 0.21], [10.98, 4.72, 0.16], [10.25, 7.87, 0.1], [9.33, 10.93, 0.33], [0.11, -0.08, 0.99], [2.25, 2.2, 0.9], [1.26, 5.26, 0.8], [0.55, 8.43, 0.71], [5.39, 1.63, 0.87], [4.37, 4.57, 0.72], [3.56, 7.61, 0.9], [2.8, 10.6, 0.77], [8.49, 0.84, 0.79], [7.55, 3.79, 0.78], [6.63, 6.86, 0.95], [5.84, 10.08, 0.85], [10.73, 2.91, 0.83], [9.83, 6.11, 0.83], [8.82, 9.08, 0.73], [0.07, -0.06, 2.89], [2.27, 2.26, 2.84], [1.36, 5.32, 2.77], [0.51, 8.39, 2.71], [5.38, 1.54, 2.81], [4.44, 4.58, 2.72], [3.58, 7.62, 2.82], [2.73, 10.67, 2.76], [8.47, 0.76, 2.76], [7.58, 3.81, 2.76], [6.67, 6.86, 2.85], [5.83, 9.98, 2.8], [10.68, 3.0, 2.79], [9.78, 6.1, 2.78], [8.88, 9.13, 2.73], [0.51, 1.75, 3.47], [3.61, 0.98, 3.41], [2.7, 4.06, 3.4], [1.8, 7.1, 3.4], [0.98, 10.14, 3.43], [6.71, 0.27, 3.43], [5.8, 3.34, 3.39], [4.89, 6.33, 3.43], [4.06, 9.42, 3.41], [8.9, 2.54, 3.41], [8.02, 5.59, 3.43], [7.13, 8.67, 3.41], [11.08, 4.8, 3.41], [10.23, 7.89, 3.38], [9.31, 10.91, 3.41], [0.5, 1.76, 5.41], [3.6, 0.99, 5.36], [2.71, 4.06, 5.37], [1.81, 7.11, 5.37], [0.96, 10.16, 5.38], [6.7, 0.24, 5.37], [5.81, 3.31, 5.35], [4.91, 6.35, 5.38], [4.05, 9.4, 5.36], [8.9, 2.53, 5.38], [8.01, 5.59, 5.38], [7.13, 8.65, 5.37], [11.09, 4.82, 5.38], [10.22, 7.89, 5.36], [9.33, 10.93, 5.37], [0.06, -0.03, 6.0], [2.28, 2.27, 5.98], [1.38, 5.33, 6.01], [0.49, 8.38, 6.02], [5.37, 1.51, 5.97], [4.48, 4.57, 5.99], [3.58, 7.63, 6.0], [2.72, 10.67, 6.0], [8.46, 0.74, 6.01], [7.58, 3.8, 6.0], [6.68, 6.87, 6.01], [5.81, 9.92, 6.0], [10.66, 3.04, 6.03], [9.78, 6.11, 6.01], [8.89, 9.15, 6.02], [0.06, -0.02, 7.95], [2.28, 2.27, 7.93], [1.38, 5.33, 7.98], [0.49, 8.38, 7.98], [5.38, 1.49, 7.91], [4.49, 4.57, 7.93], [3.58, 7.63, 7.96], [2.72, 10.68, 7.94], [8.47, 0.72, 7.97], [7.58, 3.8, 7.95], [6.68, 6.87, 7.97], [5.8, 9.91, 7.95], [10.67, 3.05, 8.01], [9.78, 6.1, 7.97], [8.89, 9.16, 7.98], [0.53, 1.75, 8.59], [3.62, 1.0, 8.54], [2.73, 4.05, 8.54], [1.82, 7.12, 8.6], [0.94, 10.18, 8.56], [6.69, 0.22, 8.58], [5.81, 3.27, 8.53], [4.91, 6.36, 8.59], [4.04, 9.41, 8.59], [8.89, 2.5, 8.58], [8.0, 5.6, 8.58], [7.12, 8.66, 8.63], [11.09, 4.85, 8.64], [10.2, 7.88, 8.64], [9.35, 10.93, 8.64], [0.56, 1.76, 10.56], [3.64, 1.01, 10.46], [2.76, 4.04, 10.48], [1.8, 7.12, 10.59], [0.93, 10.2, 10.5], [6.7, 0.2, 10.53], [5.81, 3.25, 10.46], [4.88, 6.35, 10.56], [4.03, 9.42, 10.55], [8.89, 2.48, 10.55], [7.98, 5.59, 10.53], [7.11, 8.68, 10.58], [11.1, 4.86, 10.65], [10.19, 7.88, 10.6], [9.38, 10.94, 10.6], [0.1, -0.02, 11.25], [2.37, 2.27, 11.12], [1.46, 5.28, 11.13], [0.47, 8.45, 11.12], [5.39, 1.49, 11.16], [4.52, 4.53, 11.11], [3.56, 7.66, 11.19], [2.71, 10.72, 11.08], [8.44, 0.67, 11.16], [7.55, 3.78, 11.05], [6.67, 6.89, 11.14], [5.77, 9.94, 11.26], [10.67, 3.03, 11.07], [9.7, 6.12, 11.29], [8.88, 9.16, 11.33], [0.33, 0.08, 13.12], [2.5, 2.4, 13.02], [2.05, 5.27, 12.94], [0.63, 8.63, 12.99], [5.36, 1.27, 12.96], [4.79, 4.22, 12.94], [3.39, 7.86, 13.07], [2.5, 11.03, 12.86], [8.3, 0.61, 13.08], [7.51, 3.68, 12.92], [6.4, 6.89, 12.98], [5.64, 9.92, 13.12], [10.59, 2.79, 12.92], [9.27, 6.24, 13.07], [8.85, 9.25, 12.89], [3.98, 0.97, 22.72], [8.27, 5.76, 22.65], [9.8, 10.81, 22.69], [7.49, 14.88, 21.28], [-5.7, 8.02, 22.07], [0.74, 6.6, 17.5], [9.43, 6.19, 15.0], [-7.96, -1.01, 15.17], [0.0, 8.59, 17.17], [8.54, 10.74, 15.87], [1.43, 12.28, 15.15], [4.19, 10.39, 16.86], [-1.1, 5.62, 18.86], [13.45, 17.38, 15.42], [-1.79, 7.95, 16.22], [8.94, 14.61, 16.89], [-5.36, 0.92, 18.35], [-5.04, 8.91, 20.44], [2.09, 13.69, 17.04], [12.18, 4.96, 16.33], [11.37, 3.62, 17.62], [7.84, 8.87, 16.66], [-1.83, 10.48, 19.95], [-0.32, 9.87, 21.25], [-5.61, 4.84, 19.24], [8.2, 9.58, 18.67], [2.54, 18.59, 17.0], [5.58, 15.56, 15.78], [0.78, 21.67, 14.33], [16.6, 11.85, 15.55], [-0.39, 13.73, 19.2], [3.11, 11.99, 17.71], [-0.15, 10.17, 15.8], [-1.5, 5.27, 16.86], [1.45, 8.29, 15.47], [6.88, 11.09, 14.61], [0.84, 1.22, 17.55], [-0.85, 10.2, 18.18], [1.53, 7.05, 13.89], [10.08, 3.72, 19.65], [2.33, 10.69, 20.37], [13.54, 8.9, 17.86], [-3.56, 11.63, 20.43], [7.55, 3.45, 17.57], [6.67, -1.31, 17.15], [4.7, 6.03, 14.61], [6.38, 10.57, 19.17], [1.0, 11.41, 21.62], [3.83, 4.73, 18.8], [6.16, 4.41, 21.15], [2.63, 18.19, 19.07], [12.83, 7.89, 20.86], [15.01, 14.0, 15.45], [10.46, 1.84, 15.36], [4.0, 7.92, 21.13], [10.28, 11.65, 16.68], [3.33, 4.34, 14.33], [0.25, 13.4, 13.98], [8.37, 13.94, 13.89], [-1.41, 5.9, 21.07], [4.34, 1.15, 19.61], [-0.64, 7.83, 21.3], [6.43, 5.09, 14.09], [7.3, 13.18, 15.49], [-1.92, 15.39, 21.68], [2.52, 12.94, 21.32], [7.43, 6.29, 15.56], [1.69, 14.21, 19.33], [1.99, 15.82, 17.36], [12.51, 14.89, 15.2], [5.58, 13.69, 16.7], [0.92, 16.59, 20.78], [3.47, 12.3, 14.17], [4.66, 5.86, 17.32], [-1.04, 7.64, 19.12], [-0.92, 28.93, 14.69], [22.89, 0.56, 20.31], [5.56, 2.5, 20.7], [5.28, 11.53, 20.74], [5.14, 8.04, 14.18], [4.28, 8.38, 16.11], [-2.93, 15.57, 15.05], [-2.63, -5.68, 18.83], [11.23, 14.31, 21.3], [2.14, 3.34, 21.44], [6.89, 6.46, 21.18], [7.1, 1.34, 21.5], [-7.05, 2.83, 18.1], [3.91, 4.7, 20.95], [2.64, 6.44, 21.44], [-4.56, 7.5, 17.89], [-2.11, 12.92, 18.03], [9.04, 8.74, 20.99], [-4.67, 9.01, 14.98], [2.85, 8.92, 19.72], [6.68, 5.46, 17.41], [3.97, 21.32, 18.85], [-3.57, 7.59, 19.71]]}, "run_times": ["r²SCAN relaxation (263 atoms): 176 s on 16 vCPUs (AMD EPYC).", "r²SCAN single point with a search for lower states in the DFT code (263 atoms): 182 s on 32 vCPUs (AMD EPYC).", "HSE06 relaxation (263 atoms): 33 s on one H200.", "HSE06 single point with a search for lower states in the DFT code (263 atoms): 1,140 s on 32 vCPUs (AMD EPYC).", "HISS single point with a search for lower states in the DFT code (263 atoms): 1,463 s on 32 vCPUs (AMD EPYC).", "TASK single point with a search for lower states in the DFT code (263 atoms): 170 s on 32 vCPUs (AMD EPYC)."]}